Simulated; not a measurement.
{"formula": "Nb3Fe3N", "space_group": "Fd-3m", "property": "phonon-limited electrical resistivity", "method": {"name": "An attempt at harmonic phonons and their coupling to each spin's electrons by linear response in PBEsol, without spin–orbit coupling", "program": "dft", "known_error": "It leaves out magnons and disorder of the spins, and in our tests it gave 0.24 to 0.79 times the measured resistivities of seven magnets that are ordered at 300 K, and Fe's current a polarisation of 21%, against 77% measured in a film (arXiv:2412.20531)."}, "notes": ["It's in PBEsol since we don't run r²SCAN's linear response on magnets.", "The remaining notes are on the crystal's structure and ground state.", "r²SCAN can give a metal moments that are too large, or that the real one lacks, and can choose the wrong order."], "structure": {"origin_choice": 2, "cell": {"a": 11.442}, "sites": [["Nb", "48f", 0.4348, 0.125, 0.125], ["Fe", "16c", 0, 0, 0], ["Fe", "32e", 0.2048, 0.2048, 0.2048], ["N", "16d", 0.5, 0.5, 0.5]], "relaxed_in": "r²SCAN", "starting_structure": "a calculated one from the Materials Project"}, "values": {"resistivity_300K_microohm_cm": null}, "ground_state": {"method": "r²SCAN", "program": "dft", "energy_above_hull_meV_per_atom": 0, "magnetic_order": "ferromagnetic"}, "notes_on_the_results": {"notes": ["No value is given. PBEsol loses its moments, so the response would be of another state than the ground state's. Either state may be the real one."]}, "run_times": {"this_property": ["PBEsol single point, 2 runs (28 atoms): 11 s (3×3×3 k-mesh, spin-polarised) and 41 s (7×7×7 k-mesh) on 4 vCPUs (Intel Xeon).", "PBEsol single point (28 atoms, 7×7×7 k-mesh, spin-polarised): 39 s on 16 vCPUs (Intel Xeon).", "PBEsol relaxation (28 atoms, 5×5×5 k-mesh, spin-polarised, 9 steps): 44 s on 16 vCPUs (Intel Xeon).", "Together these used 26 vCPU-minutes."]}}